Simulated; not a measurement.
{"formula": "Zr2Fe3Ge", "space_group": "P6_3/mmc", "property": "surface energy and work function", "of": {"face": "(0 0 0 1)", "termination": "half a plane of Ge, with Zr at 0.54 Å beneath it as cut"}, "method": {"name": "r²SCAN on a slab", "program": "dft", "known_error": "In our r²SCAN tests on four faces of Fe and Ni, work functions were 0.25 to 1.0 eV too low, and Fe's mean surface energy matched measurement; other magnets' are untested."}, "notes": ["The slab was started in the crystal's magnetic order, and no other was tried at the face.", "The surface stress is rough: in our test on one face of a metal, it went from 0.8 to 1.9 N/m with the mesh and the thickness.", "The moments are sizes, for each element's outermost atoms, however deep those lie. Each is within a sphere whose radius is about 0.4 of its atom's shortest bond, so a change in that bond at the face changes the value by that alone.", "The cut leaves half of one plane on each side, and a face that ends in a whole plane can have very different values.", "The cut breaks 27.5 Zr–Fe (2.97 Å), 13.8 Fe–Ge (2.56 Å), 13.8 Zr–Ge (2.95 Å) and 13.8 Zr–Zr (3.09 Å) bonds per nm², for the two new faces together.", "The slab is bare and stoichiometric. A learned potential (PET-OMat) chose its cut and starting positions, from which r²SCAN relaxed it. A reconstruction may have been missed, and no other thickness was tried.", "The remaining notes are on the crystal's structure and ground state.", "r²SCAN puts the magnetic metals Cr, Fe and Co too low in energy beside many of their compounds, so one that has been made can seem unstable, most of all where that element is among its competing phases.", "r²SCAN can give a metal moments that are too large, or that the real one lacks, and can choose the wrong order."], "values": {"surface_energy_J_per_m2": 2.25, "work_function_eV": 3.64, "tensile_surface_stress_averaged_over_directions_N_per_m": 3.2, "outer_atoms_move_out_from_slab_middle_A": {"Ge": -0.01}, "moment_within_spheres_of_topmost_atoms_μB": {"Zr": 0.62, "Fe": {"least": 2.36, "greatest": 2.72}}, "their_moment_within_spheres_in_the_crystal_μB": {"Zr": 0.65, "Fe": 2.34}}, "structure": {"cell": {"a": 5.016, "c": 8.312}, "sites": [["Zr", "4f", "1/3", "2/3", 0.0646], ["Fe", "6h", 0.8286, 0.6572, 0.25], ["Ge", "2a", 0, 0, 0]], "relaxed_in": "r²SCAN", "starting_structure": "a calculated one from the Materials Project", "slab": {"atoms": 48, "thickness_A": 16.6, "surface_cell": {"a": 5.02, "b": 8.69, "gamma": 90.0}}}, "ground_state": {"method": "r²SCAN", "program": "dft", "energy_above_hull_meV_per_atom": 40, "magnetic_order": "ferrimagnetic"}, "notes_on_the_results": {"notes": ["Another cut of this face gives 2.28 J/m², as the mean of its two sides."]}, "run_times": {"this_property": ["The learned potential PET-OMat, first guess at the structure, which DFT may not use (12 atoms): 11 s on 4 vCPUs (AMD EPYC).", "The learned potential PET-OMat, screening and relaxations of candidate slabs, 3 runs (at most 96 atoms): from 55 s (1 face) to 4.0 min (12 faces) on 16 vCPUs (AMD EPYC), summing to 6.9 min.", "r²SCAN relaxation in a fixed cell, 5 runs (spin-polarised, cell with vacuum, 5 steps): from 56 s (24 atoms, 64 k-points) to 3.0 min (48 atoms, 40 k-points) on 16 vCPUs (AMD EPYC), summing to 11 min.", "r²SCAN single point, 9 runs (spin-polarised): from 17 s (12 atoms, 968 k-points) to 2.6 min (48 atoms, 55 k-points, cell with vacuum) on 16 vCPUs (AMD EPYC), summing to 13 min.", "Together these used 8.3 vCPU-hours.", "These runs were for 5 cuts of its faces together."]}}